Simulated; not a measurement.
{"material": "Sb(0001) on ZnO(11−20) (wurtzite structure)", "family": "metal films on oxides and halides", "design": {"metal": "Sb(0001)", "substrate": "ZnO(11-20)"}, "interface": "Sb(0001) on ZnO(11−20) (wurtzite structure)", "metal_structure": "α-arsenic", "model": "A clean film on a clean face, at 0 K. It is strained to a common cell with at least six of its atoms to a layer, and never to a smaller one or a multiple of that, even where the two lattices match, so it usually meets the face at many different sites. The work of adhesion is the work to part them, or twice the metal's surface energy if that is less. The contact angle follows from it by the Young–Dupré equation.", "method": "r²SCAN+rVV10 with PAW at 450 eV, in the DFT code. The learned potential PET-MAD searched for the face's reconstruction and the film's placing, and DFT relaxed the lowest that it found, with the ceramic's lower half held and the film's outer layers rigid. There is no dipole correction. Each material's crystal and surface energy, and an insulator's band edges, were calculated once beforehand, and aren't among this design's timed runs.", "check_against_measurements": {"summary": "The work of adhesion was compared with published wetting, mostly read at second hand (Harding 1970, Ogino 1973, Li 1992, Gladkikh 2015, and others). Nearly all is of liquid drops, whose works were divided by 0.78, the median ratio of the liquids' measured tensions to the calculated surface energies. On 46 pairs, changes were 0.73 J/m² off, against 0.84 for predicting none, but changes of substrate alone were no better than predicting none, and Fe, Co and Ni on silica came out about 1 J/m² too low. So the least change is supported only for a change of metal. A single contact angle, fitted to all pairs, does better, at 0.60. Pairs that reacted in the laboratory were left out, though some are allowed here, such as Ti on MgO. The angle was not scored, and the height and the barrier are unchecked. Three pairs that were found later, on Y₂O₃ and BaTiO₃, were missed by 0.4 to 0.6 J/m², and leave those figures nearly as they are. Only 16 of the listed crystals were compared, so the rest are unchecked, as are films of Sb, Bi and compounds.", "properties": {"work of adhesion": {"bar": "missed, with an error in a change of 0.73 J/m² where at most 0.45 was allowed, and 73% of signs right where 80% were needed", "least_change_taken_as_resolved": "0.8 J/m²"}}, "failed": {"a work of adhesion's change between two substrates": "an error in a change of 0.68 J/m², against a bar of 0.45 and 0.60 for predicting no change"}}, "warnings": ["A barrier below about 1 eV may be no barrier at all, since r²SCAN's Fermi level stops near its own conduction edge, which lies up to 0.8 eV below HSE06's."], "work_of_adhesion_J_per_m2": 0.58, "work_to_part_J_per_m2": 0.58, "work_to_part_before_sides_relax_J_per_m2": 0.67, "work_to_part_by_PET_MAD_J_per_m2": 0.36, "given_back_as_sides_relax_J_per_m2": {"film": 0.03, "ceramic": 0.06}, "contact_angle_degrees": 22, "metal_surface_energy_J_per_m2": 0.3, "ceramic_surface_energy_mean_of_both_faces_J_per_m2": 1.36, "first_layer_above_highest_ceramic_atom_angstrom": 2.34, "first_layer_to_nearest_ceramic_atom": {"Sb–Zn": {"least_angstrom": 2.73, "mean_angstrom": 2.9, "film_atoms": 7, "film_atoms_near_the_least": 5, "near_means_within_angstrom": 0.35}, "Sb–O": {"least_angstrom": 2.84, "mean_angstrom": 3.1, "film_atoms": 7, "film_atoms_near_the_least": 4, "near_means_within_angstrom": 0.35}}, "in_the_top_angstrom_of_a_cell_of_the_bare_face": "2 O and 2 Zn", "area_angstrom2": 116.1, "film_principal_strains": [0.0479, -0.0243], "angle_as_laid_between_film_shortest_in_plane_bond_and_face_shortest_repeat_degrees": 10.2, "k_mesh": [3, 3, 1], "electron_barrier_with_HSE06_edges_eV": 0.53, "ceramic_HSE06_gap_on_its_mesh_eV": 2.56, "barrier_range_over_the_middle_atoms_eV": 0.18, "barrier_definition": "The bulk's HSE06 conduction edge, lined up on the electrostatic potential at the slab's middle atoms, less the slab's r²SCAN+rVV10 Fermi level. The range is the span of those atoms' line-ups. That span is between single sites of a thin, relaxed slab, and isn't the mean's error. In 173 test designs the innermost atoms alone moved the mean by at most about 0.25 eV.", "bulk_HSE06_and_r2SCAN_edges_seconds_on_16_CPUs": 14, "crystals": ["Sb is indexed in R-3m, with a = 4.328 Å, c = 11.344 Å, as DFT relaxed it. It started from the Crystallography Open Database's entry 9009655, which PET-MAD relaxed first."], "structure_relaxed_by_PET_MAD": {"cell_angstrom": [[-11.172, 0.0, 0.0], [5.586, -10.391, 0.0], [0.0, 0.0, 30.651]], "elements": ["Zn", "Zn", "Zn", "Zn", "Zn", "Zn", "Zn", "Zn", "O", "O", "O", "O", "O", "O", "O", "O", "Zn", "Zn", "Zn", "Zn", "Zn", "Zn", "Zn", "Zn", "O", "O", "O", "O", "O", "O", "O", "O", "Zn", "Zn", "Zn", "Zn", "Zn", "Zn", "Zn", "Zn", "O", "O", "O", "O", "O", "O", "O", "O", "Zn", "Zn", "Zn", "Zn", "O", "O", "O", "O", "Zn", "Zn", "Zn", "Zn", "O", "O", "O", "O", "Zn", "Zn", "Zn", "Zn", "O", "O", "O", "O", "Zn", "Zn", "Zn", "Zn", "O", "O", "O", "O", "Zn", "Zn", "Zn", "Zn", "Zn", "Zn", "Zn", "Zn", "O", "O", "O", "O", "O", "O", "O", "O", "Sb", "Sb", "Sb", "Sb", "Sb", "Sb", "Sb", "Sb", "Sb", "Sb", "Sb", "Sb", "Sb", "Sb", "Sb", "Sb", "Sb", "Sb", "Sb", "Sb", "Sb", "Sb", "Sb", "Sb", "Sb", "Sb", "Sb", "Sb", "Sb", "Sb", "Sb", "Sb", "Sb", "Sb", "Sb", "Sb", "Sb", "Sb", "Sb", "Sb", "Sb", "Sb"], "positions_angstrom": [[-3.511, -0.114, 5.737], [-9.097, -0.114, 5.737], [2.075, -5.309, 5.737], [-3.511, -5.309, 5.737], [-2.074, -2.711, 5.732], [-7.66, -2.711, 5.732], [3.512, -7.906, 5.732], [-2.074, -7.906, 5.732], [-3.763, -1.941, 5.5], [-9.349, -1.941, 5.5], [1.823, -7.137, 5.5], [-3.763, -7.137, 5.5], [-1.825, -4.538, 5.5], [-7.411, -4.538, 5.5], [3.762, -9.733, 5.5], [-1.825, -9.733, 5.5], [4.679, -10.369, 7.08], [-0.907, -10.369, 7.08], [-6.493, -5.173, 7.08], [-0.907, -5.173, 7.08], [-4.68, -2.575, 7.082], [0.906, -2.575, 7.082], [0.906, -7.77, 7.082], [-4.68, -7.77, 7.082], [-0.948, -1.95, 7.118], [-6.534, -1.95, 7.118], [-6.534, -7.146, 7.118], [-0.948, -7.146, 7.118], [-4.639, -4.547, 7.119], [0.947, -4.547, 7.119], [0.947, -9.743, 7.119], [-4.639, -9.743, 7.119], [-3.724, -0.002, 8.748], [-9.31, -0.002, 8.748], [1.862, -5.197, 8.748], [-3.724, -5.197, 8.748], [-1.862, -2.6, 8.748], [-7.448, -2.6, 8.748], [3.724, -7.795, 8.748], [-1.862, -7.795, 8.748], [-3.724, -1.973, 8.748], [-9.31, -1.973, 8.748], [1.862, -7.169, 8.748], [-3.724, -7.169, 8.748], [-1.862, -4.571, 8.748], [-7.448, -4.571, 8.748], [3.724, -9.767, 8.748], [-1.862, -9.767, 8.748], [-0.909, -0.012, 10.318], [-6.531, -0.009, 10.359], [-6.494, -5.195, 10.338], [-0.932, -5.21, 10.343], [-0.937, -1.988, 10.382], [-6.531, -1.985, 10.374], [-6.512, -7.174, 10.369], [-0.951, -7.186, 10.383], [-4.669, -2.616, 10.344], [0.94, -2.59, 10.358], [0.918, -7.805, 10.34], [-4.643, -7.794, 10.363], [-4.624, -4.593, 10.39], [0.93, -4.568, 10.36], [0.925, -9.78, 10.364], [-4.634, -9.775, 10.392], [1.864, -10.44, 11.976], [-3.715, -10.351, 12.063], [1.9, -5.199, 11.967], [-3.724, -5.208, 12.058], [-3.73, -2.017, 11.978], [-9.313, -1.935, 12.004], [1.86, -7.17, 11.969], [-3.74, -7.19, 12.028], [-1.884, -2.646, 12.003], [-7.45, -2.588, 12.033], [3.721, -7.775, 11.995], [-1.869, -7.806, 12.04], [-1.844, -4.613, 12.015], [-7.425, -4.564, 11.967], [3.706, -9.746, 11.933], [-1.844, -9.784, 12.026], [-0.821, -0.12, 13.31], [-6.378, -0.108, 13.505], [-6.453, -5.239, 13.502], [-0.717, -5.333, 13.41], [-4.713, -2.695, 13.529], [0.781, -2.681, 13.428], [0.853, -7.961, 13.432], [-4.78, -7.783, 13.564], [-0.98, -1.971, 13.6], [-6.495, -2.0, 13.609], [-6.612, -7.147, 13.651], [-0.876, -7.209, 13.596], [-4.666, -4.608, 13.646], [1.018, -4.532, 13.55], [1.012, -9.829, 13.598], [-4.723, -9.698, 13.628], [-4.113, -6.801, 16.055], [-8.126, -8.066, 15.646], [-4.769, -11.245, 15.896], [-1.758, -14.2, 15.902], [-12.155, -9.74, 16.12], [-8.923, -12.72, 15.913], [-11.368, -5.299, 16.157], [-3.407, -9.237, 17.544], [-7.338, -10.605, 17.146], [-4.157, -13.698, 17.5], [-6.618, -6.26, 17.386], [-11.34, -12.242, 17.437], [-13.821, -4.738, 17.517], [-10.479, -7.787, 17.465], [-5.112, -4.21, 19.859], [-9.102, -5.694, 19.859], [-5.91, -8.663, 19.859], [-2.718, -11.632, 19.859], [-13.092, -7.179, 19.859], [-9.9, -10.148, 19.859], [-6.708, -13.117, 19.859], [-4.314, -6.684, 21.369], [-8.304, -8.168, 21.369], [-5.112, -11.137, 21.369], [-1.92, -14.106, 21.369], [-12.294, -9.653, 21.369], [-9.102, -12.622, 21.369], [-11.496, -5.2, 21.369], [-3.516, -9.158, 23.64], [-7.506, -10.643, 23.64], [-4.314, -13.611, 23.64], [-6.708, -6.189, 23.64], [-11.496, -12.127, 23.64], [-13.89, -4.705, 23.64], [-10.698, -7.674, 23.64], [-5.112, -4.21, 25.151], [-9.102, -5.694, 25.151], [-5.91, -8.663, 25.151], [-2.718, -11.632, 25.151], [-13.092, -7.179, 25.151], [-9.9, -10.148, 25.151], [-6.708, -13.117, 25.151]]}, "structure_relaxed_by_DFT": {"cell_angstrom": [[-11.172, 0.0, 0.0], [5.586, -10.391, 0.0], [0.0, 0.0, 30.651]], "elements": ["Zn", "Zn", "Zn", "Zn", "Zn", "Zn", "Zn", "Zn", "O", "O", "O", "O", "O", "O", "O", "O", "Zn", "Zn", "Zn", "Zn", "Zn", "Zn", "Zn", "Zn", "O", "O", "O", "O", "O", "O", "O", "O", "Zn", "Zn", "Zn", "Zn", "Zn", "Zn", "Zn", "Zn", "O", "O", "O", "O", "O", "O", "O", "O", "Zn", "Zn", "Zn", "Zn", "O", "O", "O", "O", "Zn", "Zn", "Zn", "Zn", "O", "O", "O", "O", "Zn", "Zn", "Zn", "Zn", "O", "O", "O", "O", "Zn", "Zn", "Zn", "Zn", "O", "O", "O", "O", "Zn", "Zn", "Zn", "Zn", "Zn", "Zn", "Zn", "Zn", "O", "O", "O", "O", "O", "O", "O", "O", "Sb", "Sb", "Sb", "Sb", "Sb", "Sb", "Sb", "Sb", "Sb", "Sb", "Sb", "Sb", "Sb", "Sb", "Sb", "Sb", "Sb", "Sb", "Sb", "Sb", "Sb", "Sb", "Sb", "Sb", "Sb", "Sb", "Sb", "Sb", "Sb", "Sb", "Sb", "Sb", "Sb", "Sb", "Sb", "Sb", "Sb", "Sb", "Sb", "Sb", "Sb", "Sb"], "positions_angstrom": [[-3.511, -0.114, 5.737], [-9.097, -0.114, 5.737], [2.075, -5.309, 5.737], [-3.511, -5.309, 5.737], [-2.074, -2.711, 5.732], [-7.66, -2.711, 5.732], [3.512, -7.906, 5.732], [-2.074, -7.906, 5.732], [-3.763, -1.941, 5.5], [-9.349, -1.941, 5.5], [1.823, -7.137, 5.5], [-3.763, -7.137, 5.5], [-1.825, -4.538, 5.5], [-7.411, -4.538, 5.5], [3.762, -9.733, 5.5], [-1.825, -9.733, 5.5], [4.679, -10.369, 7.08], [-0.907, -10.369, 7.08], [-6.493, -5.173, 7.08], [-0.907, -5.173, 7.08], [-4.68, -2.575, 7.082], [0.906, -2.575, 7.082], [0.906, -7.77, 7.082], [-4.68, -7.77, 7.082], [-0.948, -1.95, 7.118], [-6.534, -1.95, 7.118], [-6.534, -7.146, 7.118], [-0.948, -7.146, 7.118], [-4.639, -4.547, 7.119], [0.947, -4.547, 7.119], [0.947, -9.743, 7.119], [-4.639, -9.743, 7.119], [-3.724, -0.002, 8.748], [-9.31, -0.002, 8.748], [1.862, -5.197, 8.748], [-3.724, -5.197, 8.748], [-1.862, -2.6, 8.748], [-7.448, -2.6, 8.748], [3.724, -7.795, 8.748], [-1.862, -7.795, 8.748], [-3.724, -1.973, 8.748], [-9.31, -1.973, 8.748], [1.862, -7.169, 8.748], [-3.724, -7.169, 8.748], [-1.862, -4.571, 8.748], [-7.448, -4.571, 8.748], [3.724, -9.767, 8.748], [-1.862, -9.767, 8.748], [-0.905, -0.01, 10.32], [-6.523, -0.006, 10.359], [-6.492, -5.196, 10.342], [-0.927, -5.206, 10.345], [-0.934, -1.985, 10.371], [-6.531, -1.979, 10.364], [-6.511, -7.171, 10.356], [-0.946, -7.18, 10.371], [-4.672, -2.615, 10.343], [0.942, -2.592, 10.361], [0.92, -7.802, 10.343], [-4.644, -7.791, 10.364], [-4.623, -4.588, 10.381], [0.936, -4.567, 10.357], [0.931, -9.775, 10.359], [-4.631, -9.77, 10.379], [1.876, -10.431, 11.976], [-3.701, -10.342, 12.05], [1.912, -5.19, 11.974], [-3.716, -5.195, 12.053], [-3.73, -2.007, 11.963], [-9.312, -1.928, 11.994], [1.863, -7.16, 11.96], [-3.726, -7.174, 12.003], [-1.883, -2.63, 11.999], [-7.448, -2.577, 12.03], [3.727, -7.768, 11.998], [-1.863, -7.795, 12.037], [-1.836, -4.599, 12.006], [-7.417, -4.551, 11.958], [3.715, -9.742, 11.922], [-1.831, -9.772, 12.014], [-0.797, -0.093, 13.309], [-6.374, -0.086, 13.507], [-6.438, -5.23, 13.494], [-0.712, -5.315, 13.408], [-4.717, -2.677, 13.514], [0.777, -2.657, 13.427], [0.855, -7.957, 13.415], [-4.772, -7.772, 13.538], [-0.985, -1.948, 13.585], [-6.492, -1.979, 13.594], [-6.582, -7.126, 13.606], [-0.867, -7.194, 13.584], [-4.652, -4.585, 13.635], [1.023, -4.509, 13.544], [1.025, -9.822, 13.594], [-4.696, -9.68, 13.598], [-4.125, -6.797, 16.043], [-8.185, -8.151, 15.755], [-4.808, -11.261, 15.95], [-1.784, -14.207, 15.91], [-12.192, -9.744, 16.122], [-8.935, -12.712, 15.916], [-11.375, -5.289, 16.161], [-3.434, -9.235, 17.558], [-7.363, -10.653, 17.248], [-4.17, -13.708, 17.532], [-6.631, -6.278, 17.392], [-11.366, -12.254, 17.437], [-13.831, -4.735, 17.518], [-10.526, -7.795, 17.497], [-5.11, -4.211, 19.818], [-9.1, -5.695, 19.818], [-5.908, -8.664, 19.818], [-2.716, -11.633, 19.818], [-13.09, -7.18, 19.818], [-9.898, -10.148, 19.818], [-6.706, -13.117, 19.818], [-4.312, -6.685, 21.329], [-8.302, -8.169, 21.329], [-5.11, -11.138, 21.329], [-1.918, -14.107, 21.329], [-12.292, -9.654, 21.329], [-9.1, -12.622, 21.329], [-11.494, -5.2, 21.329], [-3.514, -9.159, 23.6], [-7.504, -10.643, 23.6], [-4.312, -13.612, 23.6], [-6.706, -6.19, 23.6], [-11.494, -12.128, 23.6], [-13.888, -4.706, 23.6], [-10.696, -7.674, 23.6], [-5.11, -4.211, 25.11], [-9.1, -5.695, 25.11], [-5.908, -8.664, 25.11], [-2.716, -11.633, 25.11], [-13.09, -7.18, 25.11], [-9.898, -10.148, 25.11], [-6.706, -13.117, 25.11]]}, "run_times": ["search of a film's placings with PET-MAD (138 atoms): 85 s on 16 vCPUs (AMD EPYC).", "r²SCAN+rVV10 relaxation of a slab, 5 runs (42 to 138 atoms): 49 to 279 s each on 16 vCPUs (AMD EPYC).", "r²SCAN+rVV10 levels of a slab (138 atoms): 125 s on 16 vCPUs (AMD EPYC)."]}